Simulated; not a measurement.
{"formula": "Hf9TiIn2", "space_group": "P4/mmm", "property": "Bader charges", "method": {"name": "r²SCAN, with Bader's analysis of the density", "program": "our DFT code", "known_error": "In our tests on over 100 crystals, our DFT code's and VASP's mean charges of an element differed by 0.01 e in the median, and by about 0.3 e at most, in perchlorates, where our DFT code's match a calculation with all the electrons."}, "notes": ["Sites are numbered by element in the order of the structure's list, and are given only where an element's atoms differ by 0.05 e or more.", "A Bader charge is not an oxidation state: in a salt it's usually smaller, and in an alloy it also counts how the atoms share the space.", "Our own script averages the atoms' charges, and gives any maximum of the density on a bond between two like atoms of a non-metal or metalloid to those atoms.", "Electrons between the atoms, as in an electride, count as an atom's unless the density has a maximum there.", "The values leave out spin–orbit coupling."], "values": {"mean_charges_e": {"Hf": 0.22, "Ti": 0.66, "In": -1.32}, "charges_of_unlike_sites_e": {"Hf1": 0.17, "Hf2": 0.43, "Hf3": 0.37, "Hf4": 0.05}, "mean_basin_volumes_Å3": {"Hf": 21.0, "Ti": 14.8, "In": 26.6}}, "structure": {"cell": {"a": 4.409, "c": 13.239}, "sites": [["Hf", "1a", 0, 0, 0], ["Hf", "2e", 0, 0.5, 0.5], ["Hf", "2g", 0, 0, 0.3357], ["Hf", "4i", 0, 0.5, 0.1629], ["Ti", "1c", 0.5, 0.5, 0], ["In", "2h", 0.5, 0.5, 0.332]], "relaxed_in": "r²SCAN", "starting_structure": "a calculated one from the Alexandria database"}, "ground_state": {"method": "r²SCAN", "program": "our DFT code", "energy_above_hull_meV_per_atom": 28, "magnetic_order": "none"}, "run_times": {"this_property": ["Our DFT code, r²SCAN single point with Bader charges (12 atoms, 384 k-points): 69 s on 4 vCPUs (Intel Xeon)."]}}